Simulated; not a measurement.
{"fragment": "OH", "formula": "HO", "covered_by": "O*, 9 in the cell, or 7.3 a nm²", "face": "tetragonal MoSi₂(112)", "about": "Part of a network of reactions for the thermal atomic layer deposition of MoSi2 on itself. The slab was cut from the crystal at rev-vdW-DF2's lattice (a = 3.215, c = 7.867 Å), and is 8.3 Å thick, with its lowest 57% of atoms held and Si outermost. In rev-vdW-DF2 it had the lowest surface energy of 19 endings of 9 low-index faces that aren't polar, each in its smallest cell, at chemical potentials midway between those of the film's equilibria with its two neighbouring solids. In rev-vdW-DF2's tests of this slab with Cl, CO and an adatom, a finer k-mesh than the energies' moved an energy of adsorption by up to 0.02 eV (1.8%), a wider cell (where the site was the same) by 0.03 eV (2.3%), and more held layers by 0.09 eV (7.4%), where the percentages are of those energies' mean size. Its outer atoms shift off their symmetric places, in patterns that lie within 0.02 eV a cell of one another. The film is taken to be this form of the crystal, though it may grow in another, or be amorphous.", "method": "Plane-wave PAW DFT in our DFT code. rev-vdW-DF2 made the structures and vibrations, from starts that learned potentials proposed, and r²SCAN+rVV10, optB88-vdW and RPBE are single points on those structures. optB88-vdW is close kin to rev-vdW-DF2, so their agreement shows little. RPBE has no dispersion, so it binds large fragments too weakly, to the slab and to each other. A star marks what is adsorbed. Energies are electronic, with no zero-point energy unless they say so. PET-MAD ran with D3 dispersion. The slab is Mo24Si60, with its lowest 48 atoms held, in a cell of 1.24 nm² by 25 Å, with a dipole correction. Its k-mesh is 2×2 shifted for structures and 3×3 for energies, which are extrapolated from a Gaussian smearing of 0.2 eV. Each energy had a search for lower electronic states. rev-vdW-DF2's also tested for a magnet, and the other methods have spin only where it found one. In a bond or a structure the slab's atoms are marked (s) and the layer's (l), and z is from the slab's highest atom under the layer alone. Atoms count as bonded within 1.22 times the sum of their covalent radii plus 0.1 Å, and hollows of different stacking aren't told apart. Wavenumbers are with the slab held still, so by the reduced mass the stretch of a bond to one of its atoms is too low, by up to about half where that atom is much the lighter. The layer is held still too, so the stretch of a heavy atom's bond to one of its light atoms can be several times too low. The layer's copies are spectators, and whatever the equation names is added to them. Every structure has that same count, which stay whole on the slab but are arranged anew, and its energy is taken against the layer alone, as its own search arranged it, which needn't be the lowest way. What is added can squeeze the spectators into the rest of a small cell, which can cost more than on a wide face at this coverage. Only a metal atom that is added, bare or in a complex, may bond to spectators, and not if one of its ligands is their like. Any other bond to one counts as another species, and so as another step. Whether such a layer would form, or last at a process's temperature, isn't tested here.", "the_layer_alone_in_rev-vdW-DF2": {"copies_by_their_bonds": {"O to 1 Mo and 2 Si": 5, "O to 2 Si": 4}, "it_rebuilds_the_face": "It moves atoms of the slab by up to about 1.4 Å."}, "known_errors": ["Against 9 binding energies of H, O and small molecules on Ru, Rh and Ir, derived from measurements, the mean absolute error was 0.33 eV (29% of the mean size) in rev-vdW-DF2, 0.49 (43%) in r²SCAN+rVV10, 0.33 (29%) in optB88-vdW and 0.29 (25%) in RPBE. In rev-vdW-DF2, all of them were too strong. RPBE's error is mostly that of NH₃ and two alkanes, which it binds too weakly or not at all. In rev-vdW-DF2, 7 differences between them of over 0.2 eV (0.61 on average) were 25% off, and 100% had the right sign. So rev-vdW-DF2 missed our pass mark (0.2 eV and 25%, with differences under 50% off and 85% right in sign). Trends between faces are barely tested. No measured case had a halogen, a precursor or a large ligand, or was on Mo or a compound.", "That check is of clean faces. Among spectators only two values were checked, water's binding among O on Ru and CO's barrier to burning among O on Rh (with 0.44 of a layer, against the measured 0.5), and the mean absolute error was 0.18 eV (20% of the mean size) in rev-vdW-DF2, 0.33 (37%) in r²SCAN+rVV10, 0.18 (21%) in optB88-vdW and 0.27 (30%) in RPBE. These are too few for a pass.", "A lower arrangement may exist. A fragment that is no step's reactant has seldom had such a start.", "Of 161 random states and tops on covered faces, a search twice as long from another seed found one lower by over 0.1 eV for 29 (18%), by 1.12 eV at most, and only a higher one for 25. It found one for 1 of the 2 that had none.", "In 14 random cases with no spin in the narrower cells, VASP's r²SCAN+rVV10 gave the saddles' heights over their two ends within 0.008 eV of this program's on average (1.0% of their mean size), and 0.04 eV at worst."], "search": "The learned potential PET-MAD relaxed 56 starts, and then 48 changes to the lowest. Another learned potential relaxed the lowest again. DFT relaxed 4 of the proposed structures.", "reaction": "H2O(g) → OH* + 0.5 H2(g)", "its_energy_eV": {"covered": {"r²SCAN+rVV10": -1.88, "optB88-vdW": -1.58, "RPBE": -1.23, "signs": "agree"}, "clean": {"rev-vdW-DF2": -1.34, "r²SCAN+rVV10": -1.47, "optB88-vdW": -1.4, "RPBE": -1.09}}, "rise_from_the_clean_face_eV": {"r²SCAN+rVV10": -0.41, "optB88-vdW": -0.18, "RPBE": -0.14, "signs": "agree"}, "in_rev-vdW-DF2": {"bonded": "O to 2 Si", "bonded_on_the_clean_face": "O to 1 Si", "bonds_to_the_slab_Å": {"O1–Si(s)": [1.84, 1.87]}, "own_bonds_Å": {"O1–H2": 0.98}, "bader_charge_e": -0.85, "bader_charges_e": {"O1": -1.44, "H2": 0.59}, "work_function_eV": {"the_layer_alone": 5.16, "with_it": 4.76}, "wavenumbers_cm-1": "212 341 423 574 908 3584", "to_the_nearest_spectators_Å": ["O1–O(l) 2.59", "O1–O(l) 2.79", "O1–O(l) 4.12"], "structure_Å": "O1 0.00 0.00 1.00; H2 0.81 0.13 1.54; Si(s) -0.20 -1.62 0.15; Si(s) -0.10 0.96 -0.59; O(l) 1.40 -2.07 0.31; O(l) -1.29 -2.47 1.11; O(l) -3.29 2.18 -0.16"}, "notes_on_the_results": {"doubts": ["OH*, with the layer, moves an atom of the slab by about 1.7 Å, so it doesn't simply lie on the face as that was cut."]}, "run_times": ["a search for a fragment's layers with the learned potential PET-MAD (105 atoms): 2,355 s on 16 vCPUs (AMD EPYC).", "anneals by molecular dynamics, and relaxations with a learned potential, and not DFT (93 atoms): 99 s on one shared H100.", "relaxations with a learned potential, and not DFT, 2 runs (93 to 95 atoms): 1 to 2 s each on one shared H100.", "rev-vdW-DF2 relaxation of a slab in our DFT code, 9 runs (93 to 95 atoms): 23 to 152 s each on 16 vCPUs (AMD EPYC, Intel Xeon).", "rev-vdW-DF2 single point on a slab in our DFT code, with a search for lower electronic states, 6 runs (93 to 95 atoms): 20 to 397 s each on 16 vCPUs (AMD EPYC).", "a search for a fragment's poses with the learned potential PET-MAD (86 atoms): 118 s on 16 vCPUs (AMD EPYC).", "a search for a fragment's poses among spectators with the learned potential PET-MAD (95 atoms): 547 s on 16 vCPUs (AMD EPYC).", "r²SCAN+rVV10 single point on a slab in our DFT code, with a search for lower electronic states, 3 runs (93 to 95 atoms): 110 to 168 s each on 16 vCPUs (AMD EPYC).", "optB88-vdW single point on a slab in our DFT code, with a search for lower electronic states, 3 runs (93 to 95 atoms): 36 to 78 s each on 16 vCPUs (AMD EPYC, Intel Xeon).", "RPBE single point on a slab in our DFT code, with a search for lower electronic states, 3 runs (93 to 95 atoms): 26 to 55 s each on 16 vCPUs (AMD EPYC).", "rev-vdW-DF2 force constants of an adsorbate by finite differences in our DFT code (95 atoms): 209 s on 16 vCPUs (AMD EPYC)."]}